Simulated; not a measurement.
{"formula": "ZrPt5", "space_group": "Cmmm", "property": "relaxed structure and formation energy", "method": {"name": "r²SCAN", "program": "our DFT code", "known_error": "On alloys and other crystals with few anions or none in our tests, it missed measured formation enthalpies by 0.05 eV per atom and volumes by 1.5% on average. Its competing phases and elements may have used one too. Put on one zero, their energies agreed within 0.13 meV per atom in nine of ten, but about one magnetic run in fifty ended in another state."}, "notes": ["A learned potential took the relaxation's first steps, and DFT finished it. No distortion of lower symmetry was looked for, except any that an order of spins or orbitals brings, so the crystal may be unstable against one.", "The values with spin–orbit coupling rest on a further run, with no atom moved. All the others leave it out. In our tests on six compounds, our DFT code and VASP differed by 0.01 eV per atom on average in the coupling's effect on the formation energy.", "The hull is built from a list of measured and predicted phases of these elements, in the same method. Most of those were relaxed by a learned potential and then loosely by DFT, which in a few left the potential's cell as it was.", "In our tests the cohesive energies of 22 transition metals missed by 0.4 eV per atom on average, and a compound carries its elements' errors in proportion.", "The states at the Fermi level are averaged over about 0.1 eV.", "A label such as Pt1 counts that element's sites, in the structure's order.", "The formation energy is relative to ω-Zr (lower in r²SCAN than its usual form) and fcc Pt.", "Our list of phases has no other structure of this formula, so none was compared."], "values": {"formation_energy_eV_per_atom": -0.761, "energy_above_hull_meV_per_atom": 13, "cohesive_energy_eV_per_atom": 6.44, "band_gap_eV": 0.0, "states_at_fermi_level_per_eV_per_atom": 0.65, "unenhanced_sommerfeld_coefficient_mJ_per_K2_per_mol_of_atoms": 1.53, "density_g_per_cm3": 18.45, "volume_Å3_per_atom": 16.0, "magnetic_order": "none", "formation_energy_with_spin_orbit_eV_per_atom": -0.731, "band_gap_with_spin_orbit_eV": 0.0, "states_at_fermi_level_with_spin_orbit_per_eV_per_atom": 0.64, "dimensions_of_bonding": 3, "is_polar": false, "nearest_neighbours_Å": {"Zr–Pt": 2.78, "Pt–Pt": 2.8}, "neighbours": {"Zr": "12 Pt (4 at 2.78, 4 at 2.82 and 4 at 2.85 Å) [cuboctahedron]", "Pt1": "8 Pt (4 at 2.80 and 4 at 2.83 Å) and 4 Zr at 2.82 Å [cuboctahedron]", "Pt2": "2 Zr at 2.78 Å and 10 Pt at 2.80 to 2.91 Å [cuboctahedron]", "Pt3": "10 Pt at 2.80 to 2.87 Å and 2 Zr at 2.85 Å [cuboctahedron]"}, "shortest_distances_of_other_pairs_Å": {"Zr–Zr": 3.96}, "lowest_mixture_of_other_formulas": [{"formula": "ZrPt8", "space_group": "I4/mmm", "share_of_atoms": 0.6, "formation_energy_eV_per_atom": -0.544, "structure_is_from": "the Materials Project"}, {"formula": "ZrPt3", "space_group": "P6_3/mmc", "share_of_atoms": 0.4, "formation_energy_eV_per_atom": -1.119, "structure_is_from": "the Materials Project"}], "energy_above_that_mixture_meV_per_atom": 13}, "structure": {"cell": {"a": 3.96, "b": 12.054, "c": 4.022}, "sites": [["Zr", "2a", 0, 0, 0], ["Pt", "2c", 0.5, 0, 0.5], ["Pt", "4i", 0, 0.3382, 0], ["Pt", "4j", 0, 0.1681, 0.5]], "relaxed_in": "r²SCAN", "before_relaxation": {"source": "a calculated one, made by putting other elements into a structure from the Materials Project or the Crystallography Open Database and relaxing it with the learned potential PET-OMat", "space_group": "Cmmm", "cell": {"a": 4.012, "b": 12.029, "c": 4.049}, "sites": [["Zr", "2a", 0, 0, 0], ["Pt", "2c", 0.5, 0, 0.5], ["Pt", "4i", 0, 0.3386, 0], ["Pt", "4j", 0, 0.1686, 0.5]]}}, "notes_on_the_results": {"notes": ["The relaxed crystal is itself among the listed phases, one from Alexandria.", "No lower state came from starting with parallel spins."]}, "run_times": {"relaxation_and_ground_state": ["The learned potential PET-MAD, first guess at the structure, which DFT may not use (6 atoms): 12 s on 4 vCPUs (AMD EPYC).", "Our DFT code, r²SCAN single point, 5 runs (6 atoms): from 9 s (324 k-points, light settings) to 17 s (864 k-points) on 4 vCPUs (AMD EPYC), summing to 65 s.", "Our DFT code, r²SCAN relaxation (6 atoms, 400 k-points, 5 steps): 22 s on 4 vCPUs (AMD EPYC).", "Our DFT code, r²SCAN single point with band energies (6 atoms, 480 k-points, bands at 358 k-points): 9 s on 16 vCPUs (AMD EPYC).", "Our DFT code, r²SCAN single point with density of states (6 atoms, 300 k-points, 2,400-point k-mesh for the density of states): 16 s on 4 vCPUs (AMD EPYC).", "Our DFT code, r²SCAN+SOC single point with density of states (6 atoms, 300 k-points, 2,400-point k-mesh for the density of states): 26 s on 16 vCPUs (AMD EPYC).", "Together these used 17 vCPU-minutes."]}}